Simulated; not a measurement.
{"formula": "Zr2FeP", "space_group": "Amm2", "property": "altermagnetism and spin splitting", "method": {"name": "r²SCAN", "program": "dft", "known_error": "Its classing of a given order agreed with a second analysis for all 137 antiferromagnets in our tests, so it is as sure as the calculated order and structure."}, "notes": ["The remaining notes are on the crystal's structure and ground state.", "r²SCAN puts the magnetic metals Cr, Fe and Co too low in energy beside many of their compounds, so one that has been made can seem unstable, most of all where that element is among its competing phases.", "r²SCAN can give a metal moments that are too large, or that the real one lacks, and can choose the wrong order."], "structure": {"cell": {"a": 3.77, "b": 3.629, "c": 9.958}, "sites": [["Zr", "2a", 0, 0, 0], ["Zr", "2b", 0.5, 0, 0.2869], ["Fe", "2a", 0, 0, 0.7223], ["P", "2b", 0.5, 0, 0.5701]], "relaxed_in": "r²SCAN", "starting_structure": "a calculated one from the Alexandria database"}, "values": {"is_altermagnet": false, "largest_spin_moment_within_a_sphere_μB": 2.17}, "ground_state": {"method": "r²SCAN", "program": "dft", "energy_above_hull_meV_per_atom": 92, "magnetic_order": "antiferromagnetic"}, "notes_on_the_results": {"notes": ["In the calculated order, spins are parallel out to 5.23 Å, and opposed in all of the Fe–Fe pairs at 5.30 Å and in all at 6.50 Å. The real crystal's pattern can be another.", "It isn't an altermagnet, since a translation takes one spin's atoms to the other's, which makes the two spins' bands the same at every k-point. None of the orders that were searched is one."]}}